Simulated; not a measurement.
{"formula": "NiPt2O6", "space_group": "P-31m", "property": "phonon spectrum", "method": {"name": "harmonic phonons by finite displacements in r²SCAN+U", "program": "The DFT code for the forces and phonopy 4.13 for the interpolation, with our own scripts for the force constants and sums", "known_error": "In our tests on crystals that r²SCAN makes magnetic metals, the highest optical frequency at Γ, without any longitudinal shift, was typically 4% from the measured one and at worst 19% (12 crystals), but it gave a stable ferromagnet (hcp Co) a large imaginary mode in two programs."}, "notes": ["The force constants are from frozen waves at 8 distinct wavevectors, on a superlattice that is at least 13 Å across.", "The electrons are smeared by 0.15 eV, which weakens any anomaly that comes from the Fermi surface.", "The sums over the modes are given whether or not the crystal survives to each temperature, and leave out anharmonicity, thermal expansion, the electrons' part and the spins' part.", "The k-points can move a metal's low modes far: in our tests a denser mesh raised one by half in one metal, and made a large imaginary one real in another.", "An instability that the Fermi surface causes between the calculated wavevectors could be missed, as could a weak one to a uniform strain.", "The Debye temperature is that of a Debye spectrum with the same mean frequency, and can lie far from the usual one, which rests on the sound waves.", "The dispersion's lines are in the reciprocal axes of the conventional cell, and run from Γ up to the wave that doubles the primitive cell. A point with * is interpolated, which is least sure for the lowest branches, and can make a real mode imaginary.", "The values leave out spin–orbit coupling.", "The remaining notes are on the crystal's structure and ground state.", "r²SCAN+U can choose the wrong magnetic order, or give one to a crystal that really has none."], "caution": "Some of these results are doubtful; see the notes after them.", "values": {"has_imaginary_modes": false, "highest_frequency_cm-1": 653, "optical_frequencies_at_gamma_cm-1": [173, 175, 210, 210, 237, 237, 263, 314, 314, 325, 325, 402, 532, 551, 551, 554, 580, 580, 592, 592, 593, 593, 612, 653], "frequencies_at_zone_boundary_cm-1": {"A": [74, 74, 117, 177, 177, 184, 184, 233, 233, 291, 291, 318, 352, 352, 362, 559, 559, 562, 573, 573, 595, 595, 596, 601, 601, 605, 647], "M": [90, 100, 116, 156, 161, 179, 184, 204, 244, 282, 286, 300, 358, 372, 390, 546, 546, 566, 575, 582, 584, 596, 601, 605, 613, 627, 636], "L": [97, 106, 127, 145, 159, 187, 195, 200, 200, 270, 295, 319, 339, 364, 400, 543, 553, 557, 568, 579, 584, 594, 598, 609, 610, 629, 636]}, "dispersion_cm-1": {"(ζ, 0, 0)": {"ζ = 0": [0, 0, 0, 173, 175, 210, 210, 237, 237, 263, 314, 314, 325, 325, 402, 532, 551, 551, 554, 580, 580, 592, 592, 593, 593, 612, 653], "ζ = 1/4*": [47, 62, 105, 156, 177, 184, 189, 233, 238, 274, 295, 302, 347, 350, 398, 540, 547, 558, 567, 580, 585, 590, 591, 605, 605, 614, 648], "ζ = 1/2": [90, 100, 116, 156, 161, 179, 184, 204, 244, 282, 286, 300, 358, 372, 390, 546, 546, 566, 575, 582, 584, 596, 601, 605, 613, 627, 636]}, "(ζ, ζ, 0)": {"ζ = 0": [0, 0, 0, 173, 175, 210, 210, 237, 237, 263, 314, 314, 325, 325, 402, 532, 551, 551, 554, 580, 580, 592, 592, 593, 593, 612, 653], "ζ = 1/3*": [111, 111, 115, 145, 145, 170, 214, 214, 219, 284, 298, 298, 363, 363, 392, 547, 547, 568, 574, 574, 584, 600, 602, 602, 625, 625, 641], "ζ = 1/2": [90, 100, 116, 156, 161, 179, 184, 204, 244, 282, 286, 300, 358, 372, 390, 546, 546, 566, 575, 582, 584, 596, 601, 605, 613, 627, 636]}, "(0, 0, ζ)": {"ζ = 0": [0, 0, 0, 173, 175, 210, 210, 237, 237, 263, 314, 314, 325, 325, 402, 532, 551, 551, 554, 580, 580, 592, 592, 593, 593, 612, 653], "ζ = 1/4*": [51, 51, 80, 175, 181, 196, 196, 236, 236, 289, 299, 299, 340, 340, 380, 545, 553, 553, 580, 580, 582, 591, 591, 596, 596, 605, 650], "ζ = 1/2": [74, 74, 117, 177, 177, 184, 184, 233, 233, 291, 291, 318, 352, 352, 362, 559, 559, 562, 573, 573, 595, 595, 596, 601, 601, 605, 647]}}, "density_of_states": {"bin_width_cm-1": 40, "percent_of_modes": [0, 2, 6, 6, 11, 7, 3, 8, 6, 5, 1, 0, 0, 10, 20, 13, 2]}, "mean_frequency_cm-1": 387, "mean_frequency_by_element_cm-1": {"Ni": 194, "Pt": 198, "O": 482}, "debye_temperature_of_the_mean_frequency_K": 743, "widest_gap_cm-1": 114, "branch_groups": [{"branches": 9, "range_cm-1": [0, 244], "kinetic_energy_percent": {"Pt": 55, "Ni": 31, "O": 14}}, {"branches": 6, "range_cm-1": [256, 418], "kinetic_energy_percent": {"O": 89}}, {"branches": 12, "range_cm-1": [532, 653], "kinetic_energy_percent": {"O": 95}}], "zero_point_energy_meV_per_atom": 72.0, "vibrational_free_energy_meV_per_atom": {"50 K": 72, "100 K": 71, "200 K": 63, "298 K": 48, "600 K": -32, "1000 K": -192}, "vibrational_entropy_J_per_K_mol_atoms": {"50 K": 1.0, "100 K": 4.1, "200 K": 11.1, "298 K": 17.6, "600 K": 32.2, "1000 K": 44.3}, "isochoric_heat_capacity_J_per_K_mol_atoms": {"50 K": 2.4, "100 K": 6.8, "200 K": 13.9, "298 K": 18.3, "600 K": 22.9, "1000 K": 24.2}, "isochoric_specific_heat_at_298_K_J_per_g_K": 0.302, "mean_on_site_force_constant_N_per_m": {"Ni": 140, "Pt": 673, "O": 241}, "rms_displacement_along_one_axis_at_298_K_Å": {"Ni": 0.069, "Pt": 0.054, "O": 0.074}, "rms_displacement_along_one_axis_at_0_K_Å": {"Ni": 0.04, "Pt": 0.025, "O": 0.052}, "rms_displacement_by_axis_at_298_K_Å": {"Ni": {"c": 0.074, "perpendicular to c": 0.066}, "Pt": {"c": 0.058, "perpendicular to c": 0.052}, "O": {"c": 0.078, "perpendicular to c": 0.071}}}, "structure": {"cell": {"a": 5.139, "c": 4.208}, "sites": [["Ni", "1a", 0, 0, 0], ["Pt", "2d", "1/3", "2/3", 0.5], ["O", "6k", 0.346, 0, 0.2518]], "relaxed_in": "r²SCAN+U (U = 2.4 eV on Ni)", "starting_structure": "a calculated one from the Alexandria database"}, "ground_state": {"method": "r²SCAN+U", "program": "dft", "energy_above_hull_meV_per_atom": 77, "magnetic_order": "ferromagnetic"}, "notes_on_the_results": {"notes": ["The zone's boundary is listed only where a wave doubles the cell. The softest mode there has 85% of its kinetic energy on Pt and 15% on O, and moves the atoms mostly perpendicular to c. Pt moves furthest.", "It's calculated as a metal, without LO–TO splitting, so if the real crystal has a gap, the top of each band of modes may be too low.", "The forces are those of its calculated ferromagnetic order at 0 K.", "The remaining notes are on the crystal's structure and ground state.", "The Ni ions lie on a symmetry axis and, by a rough count from the net moment, may have their d level partly filled. Uniform strains that split it led to no clearly lower state, but no run started from a Jahn–Teller distortion that alternates from ion to ion. So r²SCAN+U could have missed a gap that needs such a distortion, or an order of the orbitals or charges.", "The crystal comes out as a metal with its U, which suits insulators: a U favours moments, and an order of charges or orbitals that would open a gap can be missed.", "Spin–orbit coupling takes the ground state's density of states at the Fermi level from 0.32 to 0.40 per eV per atom."]}, "run_times": {"this_property": ["r²SCAN+U single point, 56 runs (spin-polarised): from 20 s (9 atoms, 1,200 k-points) to 24 min (54 atoms, 200 k-points) on 16 vCPUs, summing to 5.7 h.", "phonopy, phonon spectrum and thermal properties from given force constants (9 atoms): 3 s on 4 vCPUs (AMD EPYC).", "phonopy, phonon density of states from given force constants (9 atoms): 2 s on 4 vCPUs (AMD EPYC).", "phonopy, phonon dispersion from given force constants (9 atoms): 2 s on 4 vCPUs (AMD EPYC).", "Together these used 91 vCPU-hours."]}}